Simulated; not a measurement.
{"formula": "Ti2GeSi", "space_group": "Amm2", "property": "Bader charges", "method": {"name": "r²SCAN, with Bader's analysis of the density", "program": "our DFT code", "known_error": "In our tests on over 100 crystals, our DFT code's and VASP's mean charges of an element differed by 0.01 e in the median, and by about 0.3 e at most, in perchlorates, where our DFT code's match a calculation with all the electrons."}, "notes": ["A Bader charge is not an oxidation state: in a salt it's usually smaller, and in an alloy it also counts how the atoms share the space.", "Our own script averages the atoms' charges, and gives any maximum of the density on a bond between two like atoms of a non-metal or metalloid to those atoms.", "Electrons between the atoms, as in an electride, count as an atom's unless the density has a maximum there."], "values": {"mean_charges_e": {"Ti": 1.25, "Ge": -1.35, "Si": -1.16}, "mean_basin_volumes_Å3": {"Ti": 10.9, "Ge": 20.2, "Si": 19.4}}, "structure": {"cell": {"a": 3.633, "b": 3.563, "c": 9.473}, "sites": [["Ti", "2a", 0, 0, 0], ["Ti", "2b", 0.5, 0, 0.2858], ["Ge", "2a", 0, 0, 0.7285], ["Si", "2b", 0.5, 0, 0.5533]], "relaxed_in": "r²SCAN", "starting_structure": "a calculated one from the Alexandria database"}, "ground_state": {"method": "r²SCAN", "program": "our DFT code", "energy_above_hull_meV_per_atom": 34, "magnetic_order": "none"}, "run_times": {"this_property": ["Our DFT code, r²SCAN single point with Bader charges (4 atoms, 3,600 k-points): 39 s on 4 vCPUs (AMD EPYC)."]}}